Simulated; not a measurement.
{"formula": "VRh", "space_group": "P4/mmm", "property": "orbital make-up of the electronic states", "method": {"name": "r²SCAN, with Löwdin's projections of the states", "program": "our DFT code", "known_error": "In our tests on 61 crystals, our DFT code and VASP agreed within 0.05 eV on a centre and 1 point on a share nine times in ten, but another choice of orbitals often changes a share by 10 to 60% of itself, and typically moves a centre by 0.1 eV, or by 0.3 for an early metal's d and 0.7 for a metal's p."}, "notes": ["Our DFT code projects the states on free atoms' orbitals, made orthogonal by Löwdin's method, and our own script averages over energy, so counts and shares are approximate.", "A shell's centre is the mean energy of the middle 80% of its filled states, over all its element's atoms, and its marks are the means around their 10% and 90% points. Its count includes its share of the bonds, so a formally empty shell has one too.", "Energies are from the Fermi level, and states are counted down to −12 eV, or −17 for V 3d. A shell may have gaps between its marks, so its centre is a mean and needn't be a level. Weight in a distant band can pull a mark far out, and the centre too.", "Densities of states are of both spins, and are converged to about 5%, except beside narrow peaks and in dips. Those at the Fermi level are averaged over about 0.1 eV, so beside a steep edge they take in its tail.", "The rest of the states lies in shells that aren't named, such as most elements' outer s, or in no orbital, as between the atoms. Most metals' empty p shells aren't projected on, so their neighbours' counts and shares take in part of that weight.", "The remaining notes are on the crystal's structure and ground state.", "A real form can lie above another if it is made at high pressure or temperature. DFT can also misrank two forms, as r²SCAN puts rutile above anatase, and hcp Co above bcc."], "values": {"filled_shells": {"V 3d": {"electrons_per_atom": 3.8, "centre_eV": -1.91, "lower_mark_eV": -4.6, "upper_mark_eV": -0.3}, "Rh 4d": {"electrons_per_atom": 8.2, "centre_eV": -3.26, "lower_mark_eV": -5.0, "upper_mark_eV": -1.2}}, "states_at_the_fermi_level_per_eV_per_atom": 1.04, "mean_states_per_eV_per_atom_in_ranges_from_the_fermi_level": {"−1.5 to 0 eV": 1.1, "−0.3 to 0 eV": 1.09, "0 to 0.3 eV": 1.0, "0 to 1.5 eV": 1.15}, "shares_at_the_fermi_level_percent": {"V 3d": 70, "Rh 4d": 19, "the rest": 11}, "states_at_the_fermi_level_per_eV_per_atom_of_its_element": {"V 3d": 1.46, "Rh 4d": 0.4}}, "structure": {"cell": {"a": 2.718, "c": 3.628}, "sites": [["V", "1a", 0, 0, 0], ["Rh", "1d", 0.5, 0.5, 0.5]], "relaxed_in": "r²SCAN", "starting_structure": "a measured one from the Crystallography Open Database"}, "ground_state": {"method": "r²SCAN", "program": "our DFT code", "energy_above_hull_meV_per_atom": 43, "magnetic_order": "none"}, "notes_on_the_results": {"notes": ["Within 1.5 eV of the Fermi level the density of states, per eV and atom and averaged over about 0.1 eV, is highest (2.14) at +1.10 eV. Within 1.5 eV of the Fermi level it is lowest (0.58) at +0.70 eV.", "The remaining notes are on the crystal's structure and ground state.", "The crystal lies 43 meV per atom above another structure of this formula, one from the Materials Project in space group Cmmm."]}, "run_times": {"this_property": ["Our DFT code, r²SCAN single point with density of states (2 atoms, 1,690 k-points, 10,368-point k-mesh for the density of states): 8 s on 4 vCPUs (AMD EPYC)."]}}